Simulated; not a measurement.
{"formula": "MgRuTeO6", "space_group": "P4_2nm", "property": "electric field gradients and quadrupole couplings", "method": {"name": "r²SCAN", "program": "dft", "known_error": "In our tests on 74 crystals, none a known magnet or with a U, 83 quadrupole couplings lay typically 10% from the measured ones, but small ones can be far off, and in four salts with nearly degenerate d orbitals Fe's Mössbauer splittings were mostly 1.6 to 3 times too large."}, "notes": ["The gradients are for atoms at rest. Vzz is the tensor's principal value of largest size. A coupling is the size of eQVzz/h, for the isotope's tabulated quadrupole moment Q (Stone, IAEA, INDC(NDS)-0833, 2021). A site's number counts its element's sites in the structure's order.", "Spin–orbit coupling is left out, which can move the gradients at and beside Te. In our tests it moved some heavy elements' by next to nothing, and Bi's in Bi₂Se₃ by over half.", "The gradients are those of the magnetic state, whose order, uneven filling of the orbitals or slight distortion can give a site a gradient or an asymmetry that the structure's symmetry forbids. Where it makes a site's atoms differ, the largest is given. An NQR line leaves out the hyperfine field of that order, which would split it.", "The remaining notes are on the crystal's structure and ground state.", "The magnetic orders were compared without spin–orbit coupling, which is strong on Ru, and can change which is lowest.", "r²SCAN can choose the wrong magnetic order, or give one to a crystal that really has none."], "caution": "The crystal's structure or ground state is in some doubt; see the notes after the results.", "structure": {"cell": {"a": 4.596, "c": 9.228}, "sites": [["Mg", "2a", 0, 0, 0], ["Ru", "2a", 0, 0, 0.3329], ["Te", "2a", 0, 0, 0.6661], ["O", "4c", 0.189, 0.189, 0.4996], ["O", "4c", 0.1971, 0.1971, 0.8248], ["O", "4c", 0.202, 0.202, 0.1661]], "relaxed_in": "r²SCAN", "starting_structure": "a calculated one from the Alexandria database"}, "values": {"sites": {"Mg": {"Vzz_1e21_V_per_m2": 0.65, "asymmetry": 0.23, "Vzz_axis": "at right angles to c", "isotope": "25Mg", "quadrupole_coupling_size_MHz": 3.11, "highest_NQR_line_MHz": 0.922}, "Ru": {"Vzz_1e21_V_per_m2": 18.0, "asymmetry": 0.09, "isotope": "101Ru", "quadrupole_coupling_size_MHz": 200, "highest_NQR_line_MHz": 59.9}, "Te": {"Vzz_1e21_V_per_m2": 4.74, "asymmetry": 0.64}, "O1": {"Vzz_1e21_V_per_m2": 10.6, "asymmetry": 0.79, "isotope": "17O", "quadrupole_coupling_size_MHz": 6.54, "highest_NQR_line_MHz": 1.79}, "O2": {"Vzz_1e21_V_per_m2": 12.4, "asymmetry": 0.68, "isotope": "17O", "quadrupole_coupling_size_MHz": 7.66, "highest_NQR_line_MHz": 2.14}, "O3": {"Vzz_1e21_V_per_m2": 12.3, "asymmetry": 0.47, "isotope": "17O", "quadrupole_coupling_size_MHz": 7.63, "highest_NQR_line_MHz": 2.2}}}, "ground_state": {"method": "r²SCAN", "program": "dft", "energy_above_hull_meV_per_atom": 0, "magnetic_order": "antiferromagnetic"}, "notes_on_the_results": {"notes": ["The remaining notes are on the crystal's structure and ground state.", "Without a U, the gap in r²SCAN of a compound with moments on an open d shell can be several times too narrow."]}, "run_times": {"this_property": ["r²SCAN single point with electric field gradients (36 atoms, 100 k-points, spin-polarised): 28 s on 16 vCPUs (AMD EPYC)."]}}